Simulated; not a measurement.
{"formula": "WP4O12", "space_group": "C2/m", "property": "relaxed structure and formation energy", "method": {"name": "r²SCAN+U (U = 3 eV on W)", "program": "dft", "known_error": "On oxides and halides with a U in our tests, it missed measured formation enthalpies by 0.03 eV per atom and volumes by 1% on average. Its competing phases and elements may have used any of our builds. Put on one zero, their energies agreed within 0.13 meV per atom in nine of ten, but about one magnetic run in fifty ended in another state."}, "notes": ["The values with spin–orbit coupling rest on a further run, with no atom moved and the spins started along c. All the others leave it out.", "The hull is built from a list of measured and predicted phases of these elements, in the same method. Most of those were relaxed by a learned potential and then loosely by DFT, which in a few left the potential's cell as it was.", "The energies of the metals with a U, and of O₂, F₂ and Cl₂, each have a shift that is fitted to measured formation enthalpies.", "A label such as P1 counts that element's sites, in the structure's order.", "The formation energy is relative to W's fitted energy, black P (measured enthalpies usually start from red P or else from white P, which lies higher) and O₂'s fitted energy.", "Its gap is called direct or indirect in the zone of the magnetic cell, which is twice as large as the crystal's primitive cell and folds its bands.", "The formation energy isn't corrected for spin–orbit coupling.", "The gap in r²SCAN+U may be too narrow, but a U on Mo or W can also open a gap in a crystal that is really a metal.", "The magnetic orders were compared without spin–orbit coupling, which is strong on W, and can change which is lowest.", "r²SCAN+U can choose the wrong magnetic order, or give one to a crystal that really has none."], "caution": "Some of these results are doubtful; see the notes after them.", "values": {"formation_energy_eV_per_atom": -2.243, "energy_above_hull_meV_per_atom": 46, "band_gap_eV": 2.37, "gap_is_direct": true, "least_direct_gap_eV": 2.37, "density_g_per_cm3": 2.91, "volume_Å3_per_atom": 16.77, "magnetic_order": "antiferromagnetic", "kind_of_order_is_decided_in_this_method": true, "net_moment_μB_per_formula_unit": 0.0, "band_gap_with_spin_orbit_eV": 2.35, "dimensions_of_bonding": 3, "is_polar": false, "nearest_neighbours_Å": {"P–O": 1.44, "W–O": 1.98}, "neighbours": {"W": "6 O (2 at 1.98, 2 at 2.04 and 2 at 2.08 Å) [WO₆ octahedron, angles 86 to 94°]", "P1 and P2": "4 O at 1.44 to 1.65 Å", "O1, O2 and O4": "2 P at 1.56 to 1.65 Å (129 to 146° apart)", "O3": "1 P at 1.44 Å", "O5, O6 and O7": "1 P at 1.50 to 1.54 Å and 1 W at 1.98 to 2.08 Å (P–O–W 132 to 139°)"}, "lowest_mixture_of_other_formulas": [{"formula": "WP2O7", "space_group": "P2_1", "share_of_atoms": 0.588, "formation_energy_eV_per_atom": -2.334, "structure_is_from": "the Materials Project"}, {"formula": "P2O5", "space_group": "Pnma", "share_of_atoms": 0.412, "formation_energy_eV_per_atom": -2.224, "structure_is_from": "the Materials Project"}], "energy_above_that_mixture_meV_per_atom": 46}, "structure": {"cell": {"a": 17.366, "b": 12.775, "c": 5.313, "beta": 104.69}, "sites": [["W", "4e", 0.25, 0.25, 0], ["P", "8j", 0.0801, 0.2268, 0.165], ["P", "8j", 0.1921, 0.3819, 0.4607], ["O", "4g", 0, 0.2805, 0], ["O", "4i", 0.3305, 0, 0.6098], ["O", "8j", 0.0714, 0.1331, 0.3071], ["O", "8j", 0.1096, 0.3279, 0.3587], ["O", "8j", 0.136, 0.2273, -0.018], ["O", "8j", 0.2189, 0.3742, 0.7535], ["O", "8j", 0.2514, 0.3455, 0.3189]], "relaxed_in": "r²SCAN+U (U = 3 eV on W)", "before_relaxation": {"source": "a calculated one from the Materials Project", "space_group": "C2/m", "cell": {"a": 17.185, "b": 12.389, "c": 5.38, "beta": 100.54}, "sites": [["W", "4e", 0.25, 0.25, 0], ["P", "8j", 0.074, 0.2067, 0.1811], ["P", "8j", 0.176, 0.3782, 0.4612], ["O", "4g", 0, 0.2641, 0], ["O", "4i", 0.3536, 0, 0.5922], ["O", "8j", 0.0568, 0.1124, 0.3219], ["O", "8j", 0.097, 0.3146, 0.3686], ["O", "8j", 0.1398, 0.2006, 0.02], ["O", "8j", 0.2009, 0.3682, 0.7466], ["O", "8j", 0.2396, 0.3515, 0.3114]]}}, "notes_on_the_results": {"notes": ["DFT reaches this structure both by itself and after a learned potential has taken the relaxation's first steps. No distortion of lower symmetry was looked for, except any that an order of spins or orbitals brings, so the crystal may be unstable against one.", "Its formula gives only the ratio of its atoms. Judged by their distances, some form P8O24 groups.", "The crystal's relaxation moved far from the starting structure.", "Through its 6 O, W shares corners with 6 P. Through its 4 O, P1 shares corners with 1 W and 2 P (P–O–P 129 to 133°). Through its 4 O, P2 shares corners with 2 W and 2 P (P–O–P 133 to 146°).", "Another structure of this formula, one from the Materials Project in space group C2/c, lies 36 meV per atom below the crystal. That structure has a formation energy of −2.279 eV per atom and 13.7 Å³ per atom, and is listed with 34 atoms in its primitive cell. On its own mesh of k-points, that structure's gap is 2.3 eV in r²SCAN+U (a full calculation may find another magnetic order, and a gap that differs by about 1 eV).", "Occupations of the d shells' natural orbitals, out of 1 for each spin, with U = 3 eV on W: W, majority 0.98 × 2, 0.32, 0.28, 0.24 and minority 0.30, 0.27, 0.18, 0.13, 0.11.", "The electrons with a U may settle in several states, and this is the lowest that a search found in this cell."]}, "run_times": {"relaxation_and_ground_state": ["The learned potential PET-MAD, first guess at the structure, which DFT may not use (34 atoms): 12 s on 4 vCPUs (Intel Xeon).", "r²SCAN+U single point, 23 runs: from 6 s (34 atoms, 12 k-points, spin-polarised, light settings) to 45 s (68 atoms, 45 k-points, spin-polarised) on 16 vCPUs (AMD EPYC), summing to 6.6 min.", "r²SCAN+U single point (34 atoms, 12 k-points, light settings): 22 s on 4 vCPUs (AMD EPYC).", "r²SCAN+U search for the lowest filling of the orbitals, 2 runs (34 atoms, 9 k-points, spin-polarised, light settings): 4.2 to 4.5 min each on 4 vCPUs (AMD EPYC).", "r²SCAN+U search for the lowest filling of the orbitals (68 atoms, 4 k-points, spin-polarised, light settings): 25 s on 16 vCPUs (AMD EPYC).", "r²SCAN+U relaxation, 3 runs (34 atoms): from 30 s (12 k-points, spin-polarised, 9 steps) to 46 s (24 k-points, spin-polarised, 11 steps) on 16 vCPUs (AMD EPYC), summing to 1.8 min.", "r²SCAN+U single point with band energies, 3 runs (68 atoms, spin-polarised): from 34 s (9 k-points, bands at 11 k-points) to 2.0 min (45 k-points, bands at 33 k-points) on 16 vCPUs (AMD EPYC), summing to 4.4 min.", "r²SCAN+U+SOC single point with band energies (68 atoms, 9 k-points, bands at 11 k-points): 1.8 min on 16 vCPUs (AMD EPYC).", "Together these used 4.6 vCPU-hours."]}}